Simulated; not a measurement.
{"formula": "SrCa2BiN", "space_group": "P4/mmm", "property": "point defect", "of": {"defect": "La on Sr's site"}, "method": {"name": "HSE06 supercell at one k-point, with the atoms held where r²SCAN+rVV10 left them after a search in PBEsol, and corrected for its size", "program": "VASP 6.6.1, with our DFT code for the band gap and the permittivities, and pydefect 0.10.1 for the correction"}, "notes": ["Charges from +1 to −1 were calculated, in a supercell of 50 atoms whose images lie 11.1 Å apart. There, at one mean-value k-point, away from Γ, VASP relaxed seven defect structures with PBEsol, and then, with r²SCAN+rVV10, the best at each charge that the defect held. A relaxation stops, often at its first step in the second functional, once it is predicted to gain under 4 meV more in the first or 8 meV in the second, and that gain is counted. One that runs out of steps may have up to 50 meV left. The size correction (after Kumagai and Oba) uses a static permittivity of 24 to 31 by axis, from our DFT code's perturbation theory with r²SCAN. That functional gives this crystal a direct gap of only 0.51 eV, so the permittivity is a rough one, from a coarse k-mesh that avoids the points of high symmetry.", "Only the nearest neighbours are listed, so longer bonds may be left out.", "A shallow level's depth isn't the hybrid's own, since the model takes its mass and permittivity from the study in r²SCAN.", "The remaining notes are on the crystal's structure and ground state.", "The ground state's two gaps alone don't show whether spin–orbit coupling has inverted the bands.", "Without spin–orbit coupling, the gap in r²SCAN+rVV10 of a compound of Pb, Bi or Po can be far wider than the real one, as it is in PbTe and Bi₂Te₃.", "With spin–orbit coupling a gap in r²SCAN+rVV10 is usually too narrow, unless the bands are inverted, so it needn't be nearer the real one than the gap without."], "caution": "Some of these results are doubtful; see the notes after them.", "structure": {"cell": {"a": 4.905, "c": 5.155}, "sites": [["Sr", "1a", 0, 0, 0], ["Ca", "2e", 0, 0.5, 0.5], ["Bi", "1c", 0.5, 0.5, 0], ["N", "1b", 0, 0, 0.5]], "relaxed_in": "r²SCAN+rVV10", "starting_structure": "a calculated one from the Alexandria database"}, "values": {"host_band_gap_eV": 0.83, "stable_charges": [1, 0], "transition_levels": [{"charges": "+1/0", "above_valence_band_eV": 0.83, "below_conduction_band_eV": 0.0, "kind": "shallow donor"}]}, "ground_state": {"method": "r²SCAN+rVV10", "program": "our DFT code", "energy_above_hull_meV_per_atom": 20, "magnetic_order": "none"}, "notes_on_the_results": {"notes": ["VASP then ran HSE06 on two of the defect's structures and on the perfect cell, with the atoms held. Those are the states that were stable in r²SCAN or might become so, with any other spin that lay lowest in PBEsol but that neither of the two could hold, and the hybrid hasn't tested any other charge. The valence-band top is the perfect cell's highest level, moved by r²SCAN's step from its k-point to the true top, and the gap of 0.8 eV is HSE06's by our DFT code. These values leave out spin–orbit coupling, which narrows the ground state's gap by 0.30 eV.", "As the Fermi level rises through the gap, the defect's charge goes from +1 to 0. (+1/0) is shallow: no deeper state of its electron was found, and a hydrogen-like model with a calculated band mass of 0.23 free-electron masses binds it by under 0.01 eV. No negative state was found to be stable in the gap.", "Counting from the valence-band top, the study from r²SCAN+rVV10's energies, in the same gap, has (+1/0) shallow, under 0.01 eV from the conduction-band bottom by a hydrogen-like model.", "At a charge of +1, it has 2 N at 2.41 Å and 4 Bi at 3.45 Å, where Sr had 2 N at 2.58 Å and 4 Bi at 3.47 Å.", "In HSE06 some of the charge is in a band at a charge of 0, so that state is left out.", "Where La has a partly filled d or f shell, its levels are less sure, since its structures and spins come from semilocal functionals, and a hybrid too can misplace such a shell. At a charge of −1 the extra electrons spread widely from each of the search's usual starting structures that settled in PBEsol, whose conduction band lies too low. So two distorted starting structures were relaxed again at a k-point where that band lies 0.52 eV higher. None gave a settled structure with those electrons localised in the gap. A DX centre isn't ruled out.", "These further numbers aren't settled. A state at a charge of 0 isn't counted, since some of the charge is in a band. If it is counted, then by HSE06's own states, at +1 and 0, (+1/0) lies 0.30 eV inside the conduction band. The energy of so spread an electron depends on the cell. At its one k-point, the perfect crystal's lowest empty level lies 0.50 eV above the conduction-band bottom, and the electron gains up to 0.11 eV by exchange with itself."], "on_the_method": {"known_error": "Twenty donors' levels were 0.13 eV from measured ones on average, but the eight deeper than 0.1 eV were 0.3 off and the worst 1.2."}}, "run_times": {"this_property": ["Our DFT code, r²SCAN single point, 2 runs (5 atoms): 6 s (5×5×5 k-mesh) and 8 s (320 k-points) on 4 vCPUs (AMD EPYC).", "Our DFT code, r²SCAN single point with band energies, 2 runs (5 atoms, 192 k-points): 6 s (bands at 3 k-points) and 10 s (bands at 113 k-points) on 4 vCPUs (AMD EPYC).", "Our DFT code, HSE06 single point (5 atoms, 128 k-points): 16 s on 16 vCPUs (Intel Xeon).", "Our DFT code, r²SCAN single point with band energies (5 atoms, 216 k-points, bands at 4 k-points): 5 s on 4 vCPUs (Intel Xeon).", "Our DFT code, r²SCAN DFPT permittivity and Born charges with their ground state (5 atoms, 5×5×5 k-mesh): 3.0 min on 4 vCPUs (Intel Xeon).", "Our DFT code, r²SCAN DFPT Γ-point phonons with their ground state (5 atoms, 5×5×5 k-mesh): 9.0 min on 4 vCPUs (Intel Xeon).", "pydefect, finite-size charge corrections, 7 runs: 2 to 3 s each on 4 vCPUs (AMD EPYC), summing to 16 s.", "Its runs, timed or not, include those on the perfect crystal, and the semilocal search for the defect's structures."]}}